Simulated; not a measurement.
{"formula": "Mn3Fe(PO4)4", "space_group": "Cm", "property": "refractive index and optical absorption", "method": {"name": "r²SCAN+U by independent particles, moved to HSE06's gap, without excitons, local fields, phonons or spin–orbit coupling", "program": "dft", "known_error": "We have no test on magnets, and in our tests on 54 other crystals with direct gaps over 1.2 eV, it missed the refractive index measured below the gap by 3% on average."}, "notes": ["In a magnet one shift for all transitions is crude, and those within an ion's own shell, which colour many such crystals, are missing.", "The onsets share the error of HSE06's gap. In our tests on 44 magnetic insulators of 3d metals, HSE06 missed the measured gap, mostly an edge of absorption, by 0.7 eV on average, and was usually too wide.", "Coordinates of k are in the reciprocal axes of the conventional cell.", "The remaining notes are on the crystal's structure and ground state.", "In our tests on oxides, the gap in r²SCAN with a U missed measured ones by 0.5 eV on average, and was about as often too wide as too narrow.", "r²SCAN+U can choose the wrong magnetic order, or give one to a crystal that really has none."], "caution": "The crystal's structure or ground state is in some doubt; see the notes after the results.", "structure": {"cell": {"a": 19.414, "b": 11.803, "c": 4.804, "beta": 90.03}, "sites": [["Mn", "2a", 0, 0, 0], ["Mn", "2a", 0.2485, 0, 0.3326], ["Mn", "4b", 0.0347, 0.2509, 0.501], ["Mn", "4b", 0.2848, 0.2493, 0.8397], ["Fe", "2a", 0.5038, 0, 0.9809], ["Fe", "2a", 0.7548, 0, 0.3661], ["P", "2a", 0.0939, 0, 0.5208], ["P", "2a", 0.343, 0, 0.813], ["P", "2a", 0.5961, 0, 0.5304], ["P", "2a", 0.8469, 0, 0.8185], ["P", "4b", 0.191, 0.2527, 0.3194], ["P", "4b", 0.4411, 0.2483, 0.0218], ["O", "2a", 0.0814, 0, 0.2063], ["O", "2a", 0.1716, 0, 0.5695], ["O", "2a", 0.3296, 0, 0.1274], ["O", "2a", 0.4201, 0, 0.7646], ["O", "2a", 0.5832, 0, 0.2205], ["O", "2a", 0.6726, 0, 0.5919], ["O", "2a", 0.835, 0, 0.1287], ["O", "2a", 0.924, 0, 0.7579], ["O", "4b", 0.0591, 0.102, 0.6675], ["O", "4b", 0.0589, 0.3994, 0.68], ["O", "4b", 0.1131, 0.2532, 0.2715], ["O", "4b", 0.2034, 0.2517, 0.6344], ["O", "4b", 0.2253, 0.1506, 0.1715], ["O", "4b", 0.2265, 0.3548, 0.176], ["O", "4b", 0.3075, 0.102, 0.6677], ["O", "4b", 0.3104, 0.3994, 0.6672], ["O", "4b", 0.3632, 0.2489, 0.0694], ["O", "4b", 0.4534, 0.2489, 0.7066], ["O", "4b", 0.476, 0.1465, 0.1681], ["O", "4b", 0.476, 0.3506, 0.1669]], "relaxed_in": "r²SCAN+U (U = 1.7 eV on Mn and 2.5 eV on Fe)", "starting_structure": "a calculated one from the Materials Project"}, "values": {"refractive_index_at_long_wavelengths": 1.87, "electronic_permittivity": 3.51, "refractive_index_at_589_nm": 1.94, "refractive_index_at_589_nm_by_polarisation": {"along c": 1.87, "along b": 1.97, "along a": 1.99}, "birefringence_at_long_wavelengths": 0.101, "birefringence_at_589_nm": 0.123, "abbe_number": 13, "onset_of_direct_absorption_at_1_per_μm_eV": 2.92, "onset_above_band_gap_eV": 0.0, "onset_of_direct_absorption_at_10_per_μm_eV": 3.93, "direct_absorption_at_589_nm_per_μm": 0, "efficiency_of_an_ideal_solar_cell_0.5_μm_thick_by_direct_absorption_percent": 5.5}, "ground_state": {"method": "r²SCAN+U", "program": "dft", "energy_above_hull_meV_per_atom": 13, "magnetic_order": "ferrimagnetic", "kind_of_order_is_decided_in_this_method": false}, "notes_on_the_results": {"notes": ["Every transition is moved up by 1.42 eV, which makes the least direct gap 2.92 eV, as in HSE06. That is also its band gap. The calculated cell is nearly 2 copies of a smaller one, whose bands it folds together, so the least direct gap here may be an indirect gap of that smaller cell.", "The transition across r²SCAN+U's least direct gap, at the zone-boundary point k = (1, 0, −0.5) in this cell's folded zone, is weak: its Kane energy 2|p|²/m is 0.41 eV, as a mean over polarisations. That is summed over the 2 transitions within about 0.03 eV of the lowest. No transition at that point up to 3.0 eV higher has a mean Kane energy of 1 eV.", "Some polarisation reaches 1 per μm at 2.92 eV, and at 3.53 eV all of them do, a spread of 0.61 eV. The first polarisation lies along b and the last at 11° from c, 90° apart.", "Up to 10 eV, the mean ε₂, smoothed by 0.1 eV, has peaks of 0.64 at 3.1 eV, 2.6 at 4.5 eV, 2.1 at 6.0 eV and 2.1 at 6.7 eV.", "Sunlight (AM1.5G) offers 2.3 mA/cm² above the band gap of 2.92 eV, of which a film 500 nm thick on a mirror, with no reflection at its front, absorbs 2.3. With only the radiative loss of a perfect absorber with that gap, a film's efficiency would be 5.5%.", "The remaining notes are on the crystal's structure and ground state.", "The magnetic order is undecided, since the lowest states are too close to rank with confidence. Its opposed Mn and Fe moments are equal, as in an antiferromagnet, and it counts as ferrimagnetic only because no symmetry relates their sites.", "In rougher runs, whose k-points may differ, another magnetic order lies only 1.8 meV per Mn or Fe atom above the one that is given, and has a gap in r²SCAN+U that is about 0.4 eV narrower."]}, "run_times": {"this_property": ["HSE06 single point with band energies (48 atoms, 15 k-points, bands at 5 k-points, spin-polarised): 1.7 min on 32 vCPUs (AMD EPYC).", "r²SCAN+U single point with independent-particle optics (48 atoms, 64 k-points, 343 bands, k·p interpolation between the k-points, spin-polarised): 6.0 min on 16 vCPUs (Intel Xeon).", "r²SCAN+U single point with independent-particle optics (48 atoms, 64 k-points, 1 k-point for the optics, 105 empty bands, spin-polarised): 5.7 min on 16 vCPUs (Intel Xeon).", "Together these used 4.0 vCPU-hours."]}}